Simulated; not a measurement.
{"series": "Bi through sheets with one metal vacancy", "what_changes": "the sheet", "about": "These values are gathered from the members' own records, and the series may have further members that aren't given here. A pair of members is compared in the methods that have both. The methods disagree on it if two put it in opposite orders, each by more than any stated margin, and it's otherwise too close to tell if one is within that margin. Signs are counted likewise. A percentage is null where the mean size is within the margin. Agreement between methods doesn't show that they're right.", "quantities": [{"quantity": "the barrier for one neutral atom to pass through, from where it lands on the upper face (0 where it falls into the opening; a low one can hide a deep trap, as it leaves out the energy to get away), in eV", "methods_and_checks": ["Plane-wave PAW DFT in our DFT code, on a neutral, free-standing sheet. r²SCAN+rVV10 (in TaS₂ and NbS₂, rev-vdW-DF2) relaxed the minima and paths, which the learned potential PET-MAD-S 1.6 proposed, and the other functionals are single points at its structures. The barriers are unchecked, as we found no measured one for a metal's passage through a known opening. Against related measurements, mostly on supported sheets or bulk crystals, r²SCAN+rVV10 missed two of our marks. Taking a top under the free atom's energy plus 0.3 eV as passable, it gave 4 of 5 reported outcomes (3 of them inferred with DFT's help), but not the only one that was blocked, Au at bilayer silica. For K on graphene it gave a binding 46% (0.46 eV) stronger, and a height just over 7% lower, than those on graphite, against marks of 25% and 7%. It met our marks on 6 bond lengths in graphene's holes (1.2% off on average; 4 are EXAFS fits of N-doped carbon powders) and on adatoms' sites and magnetism (5 of 6 right, but not Co's site). The search can miss a lower path or minimum. A second one, with other random starts and twice the effort, moved 5 of 58 random cases' barriers by over 0.1 eV: one down by 0.4 eV (53%), and four up by 8 to 14%. Another learned potential led DFT to a barrier over 0.1 eV lower in 2 of 27 (by 4 to 5%), and to such a deeper minimum in 1 of 28 (by 7% of its binding). Cells about twice as large moved 10 barriers by 0.05 eV on average (1.5% of their mean, but 45% of the smallest), and their binding energies by up to 7%, though the cases that depend most on the k-mesh weren't among them. In 4 cases VASP, on the same structures, differed by up to 0.02 eV in the barrier (at most 8%) and up to 0.13 eV in the binding energy (29% of that one)."], "members": [{"member": "monolayer 1H-MoSe₂", "note": "A trap lies on the path, out of which the atom has to climb about 2.3 eV in r²SCAN+rVV10, more than the barrier from above. In r²SCAN+rVV10 the cell's moment is 3 μB at the upper landing and 1 at the top, so the barrier assumes that the spin changes freely on the way. In r²SCAN+rVV10 the opening holds the atom 3.2 eV more tightly than the perfect sheet does, so getting away costs more than passing.", "r²SCAN+rVV10": 1.29, "HSE06+rVV10": 1.22, "rev-vdW-DF2": 1.23, "RPBE": 1.38}, {"member": "monolayer 1H-MoS₂", "note": "A trap lies on the path, out of which the atom has to climb about 1.9 eV in r²SCAN+rVV10, more than the barrier from above. In r²SCAN+rVV10 the cell's moment is 3 μB at the upper landing and 1 at the top, so the barrier assumes that the spin changes freely on the way. In r²SCAN+rVV10 the opening holds the atom 3.3 eV more tightly than the perfect sheet does, so getting away costs more than passing.", "r²SCAN+rVV10": 1.25, "HSE06+rVV10": 1.02, "rev-vdW-DF2": 1.05, "RPBE": 1.25}, {"member": "monolayer 1H-MoTe₂", "note": "A trap lies on the path, out of which the atom has to climb about 2.2 eV in r²SCAN+rVV10, more than the barrier from above. In r²SCAN+rVV10 the opening holds the atom 2.3 eV more tightly than the perfect sheet does, so getting away costs more than passing.", "r²SCAN+rVV10": 1.24, "HSE06+rVV10": 1.11, "rev-vdW-DF2": 1.22, "RPBE": 1.37}, {"member": "monolayer 1H-TaS₂", "note": "In rev-vdW-DF2 the opening holds the atom 1.8 eV more tightly than the perfect sheet does, so getting away costs more than passing.", "rev-vdW-DF2": 1.07, "r²SCAN+rVV10": 1.18, "RPBE": 1.26}, {"member": "monolayer 1H-WSe₂", "note": "A trap lies on the path, out of which the atom has to climb about 2.5 eV in r²SCAN+rVV10, more than the barrier from above. On the way from below the atom meets a trap, out of which it has to climb about 2.4 eV in r²SCAN+rVV10, more than the barrier from that side. In r²SCAN+rVV10 the cell's moment is 3 μB at the upper landing and 1 at the top, so the barrier assumes that the spin changes freely on the way. In r²SCAN+rVV10 the opening holds the atom 2.8 eV more tightly than the perfect sheet does, so getting away costs more than passing.", "r²SCAN+rVV10": 1.39, "HSE06+rVV10": 1.3, "rev-vdW-DF2": 1.24, "RPBE": 1.44}, {"member": "monolayer 1H-WS₂", "note": "A trap lies on the path, out of which the atom has to climb about 2.2 eV in r²SCAN+rVV10, more than the barrier from above. In r²SCAN+rVV10 the opening holds the atom 2.6 eV more tightly than the perfect sheet does, so getting away costs more than passing.", "r²SCAN+rVV10": 1.56, "HSE06+rVV10": 1.42, "rev-vdW-DF2": 1.41, "RPBE": 1.59}, {"member": "monolayer 1T-PtSe₂", "r²SCAN+rVV10": 1.43, "HSE06+rVV10": 1.65, "rev-vdW-DF2": 1.17, "RPBE": 1.21}], "agreement": {"margin": 0.1, "all methods": {"on_each_member's_sign": {"agree": 7, "disagree": 0}, "on_each_pair's_order": {"agree": 8, "disagree": 4, "too_close_to_tell": 9}}, "rev-vdW-DF2 against r²SCAN+rVV10": {"on_each_member's_sign": {"agree": 7, "disagree": 0}, "on_each_pair's_order": {"agree": 10, "disagree": 0, "too_close_to_tell": 11}, "mean_difference": -0.136, "mean_absolute_difference_as_percent_of_the_mean_size": 10.2, "mean_absolute_difference_in_changes_between_members_as_percent_of_their_mean_size": 62.7}, "RPBE against r²SCAN+rVV10": {"on_each_member's_sign": {"agree": 7, "disagree": 0}, "on_each_pair's_order": {"agree": 9, "disagree": 2, "too_close_to_tell": 10}, "mean_difference": 0.0229, "mean_absolute_difference_as_percent_of_the_mean_size": 6.4, "mean_absolute_difference_in_changes_between_members_as_percent_of_their_mean_size": 77.1}, "HSE06+rVV10 against r²SCAN+rVV10": {"on_each_member's_sign": {"agree": 6, "disagree": 0}, "on_each_pair's_order": {"agree": 9, "disagree": 1, "too_close_to_tell": 5}, "mean_difference": -0.0733, "mean_absolute_difference_as_percent_of_the_mean_size": 10.8, "mean_absolute_difference_in_changes_between_members_as_percent_of_their_mean_size": 111.6}}}, {"quantity": "the atom's binding energy in the deepest minimum that was found at the opening with the sheet's atoms in their places, from the free atom (positive where it binds), in eV", "methods_and_checks": ["Plane-wave PAW DFT in our DFT code, on a neutral, free-standing sheet. r²SCAN+rVV10 (in TaS₂ and NbS₂, rev-vdW-DF2) relaxed the minima and paths, which the learned potential PET-MAD-S 1.6 proposed, and the other functionals are single points at its structures. The barriers are unchecked, as we found no measured one for a metal's passage through a known opening. Against related measurements, mostly on supported sheets or bulk crystals, r²SCAN+rVV10 missed two of our marks. Taking a top under the free atom's energy plus 0.3 eV as passable, it gave 4 of 5 reported outcomes (3 of them inferred with DFT's help), but not the only one that was blocked, Au at bilayer silica. For K on graphene it gave a binding 46% (0.46 eV) stronger, and a height just over 7% lower, than those on graphite, against marks of 25% and 7%. It met our marks on 6 bond lengths in graphene's holes (1.2% off on average; 4 are EXAFS fits of N-doped carbon powders) and on adatoms' sites and magnetism (5 of 6 right, but not Co's site). The search can miss a lower path or minimum. A second one, with other random starts and twice the effort, moved 5 of 58 random cases' barriers by over 0.1 eV: one down by 0.4 eV (53%), and four up by 8 to 14%. Another learned potential led DFT to a barrier over 0.1 eV lower in 2 of 27 (by 4 to 5%), and to such a deeper minimum in 1 of 28 (by 7% of its binding). Cells about twice as large moved 10 barriers by 0.05 eV on average (1.5% of their mean, but 45% of the smallest), and their binding energies by up to 7%, though the cases that depend most on the k-mesh weren't among them. In 4 cases VASP, on the same structures, differed by up to 0.02 eV in the barrier (at most 8%) and up to 0.13 eV in the binding energy (29% of that one)."], "members": [{"member": "monolayer 1H-MoSe₂", "r²SCAN+rVV10": 3.49, "HSE06+rVV10": 4.36, "rev-vdW-DF2": 3.62, "RPBE": 2.5}, {"member": "monolayer 1H-MoS₂", "r²SCAN+rVV10": 3.65, "HSE06+rVV10": 4.76, "rev-vdW-DF2": 3.7, "RPBE": 2.55}, {"member": "monolayer 1H-MoTe₂", "r²SCAN+rVV10": 2.68, "HSE06+rVV10": 3.44, "rev-vdW-DF2": 2.93, "RPBE": 1.92}, {"member": "monolayer 1H-TaS₂", "rev-vdW-DF2": 4.13, "r²SCAN+rVV10": 3.97, "RPBE": 3.41}, {"member": "monolayer 1H-WSe₂", "r²SCAN+rVV10": 3.05, "HSE06+rVV10": 3.99, "rev-vdW-DF2": 3.1, "RPBE": 1.98}, {"member": "monolayer 1H-WS₂", "r²SCAN+rVV10": 2.9, "HSE06+rVV10": 3.88, "rev-vdW-DF2": 3.02, "RPBE": 1.83}, {"member": "monolayer 1T-PtSe₂", "r²SCAN+rVV10": 4.88, "HSE06+rVV10": 5.3, "rev-vdW-DF2": 4.57, "RPBE": 3.6}], "agreement": {"margin": 0.1, "all methods": {"on_each_member's_sign": {"agree": 7, "disagree": 0}, "on_each_pair's_order": {"agree": 17, "disagree": 0, "too_close_to_tell": 4}}, "rev-vdW-DF2 against r²SCAN+rVV10": {"on_each_member's_sign": {"agree": 7, "disagree": 0}, "on_each_pair's_order": {"agree": 18, "disagree": 0, "too_close_to_tell": 3}, "mean_difference": 0.0643, "mean_absolute_difference_as_percent_of_the_mean_size": 4.3, "mean_absolute_difference_in_changes_between_members_as_percent_of_their_mean_size": 21.2}, "RPBE against r²SCAN+rVV10": {"on_each_member's_sign": {"agree": 7, "disagree": 0}, "on_each_pair's_order": {"agree": 18, "disagree": 0, "too_close_to_tell": 3}, "mean_difference": -0.976, "mean_absolute_difference_as_percent_of_the_mean_size": 27.7, "mean_absolute_difference_in_changes_between_members_as_percent_of_their_mean_size": 31.3}, "HSE06+rVV10 against r²SCAN+rVV10": {"on_each_member's_sign": {"agree": 6, "disagree": 0}, "on_each_pair's_order": {"agree": 15, "disagree": 0}, "mean_difference": 0.847, "mean_absolute_difference_as_percent_of_the_mean_size": 24.6, "mean_absolute_difference_in_changes_between_members_as_percent_of_their_mean_size": 30.5}}}]}